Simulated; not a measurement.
{"formula": "Ca3In2As4", "space_group": "C2/c", "property": "spin–orbit splittings at the band edges", "method": {"name": "r²SCAN with spin–orbit coupling", "program": "dft", "known_error": "In our tests on 11 semiconductors with no atom heavier than tellurium, r²SCAN's split-off energies were typically 5% under the measured ones (in Carrier and Wei, arXiv:cond-mat/0403409), while its gaps are usually too narrow, and its spin splittings have had only one test against measurement (Sakano et al., arXiv:1205.3005)."}, "notes": ["The bands, and so the gap, were made self-consistent with spin–orbit coupling, with no atom moved.", "The crystal has an inversion, which with time reversal keeps every level twofold, so no band's spins are split.", "Coordinates of k are in the reciprocal axes of the conventional cell.", "The remaining notes are on the crystal's structure and ground state.", "The gap in r²SCAN+rVV10 is typically 20 to 30% too narrow, by our tests."], "caution": "The crystal's structure or ground state is in some doubt; see the notes after the results.", "structure": {"cell": {"a": 13.192, "b": 10.346, "c": 6.996, "beta": 91.88}, "sites": [["Ca", "4e", 0, 0.0971, 0.25], ["Ca", "8f", 0.1231, 0.3771, 0.0083], ["In", "8f", 0.1983, 0.1246, 0.5962], ["As", "8f", 0.1041, 0.3359, 0.4596], ["As", "8f", 0.1459, 0.0994, 0.9501]], "relaxed_in": "r²SCAN+rVV10", "starting_structure": "a guess, made by putting other elements into another crystal's structure, and relaxing or resizing it with learned potentials"}, "values": {"r²SCAN_gap_without_the_coupling_eV": 1.15, "r²SCAN_gap_with_the_coupling_eV": 1.12, "valence_top_at": "Γ", "conduction_bottom_at": "near k = (0.29, 0, 0)", "valence_spin_splitting_meV": 0, "valence_spin_splitting_coefficient_α_eV_Å": 0, "conduction_spin_splitting_meV": 0, "conduction_spin_splitting_coefficient_α_eV_Å": 0}, "ground_state": {"method": "r²SCAN+rVV10", "program": "dft", "energy_above_hull_meV_per_atom": 55, "magnetic_order": "none"}, "notes_on_the_results": {"notes": ["Without the coupling, neither edge is a threefold level that lies clear of the other bands, so no split-off energy is given.", "The remaining notes are on the crystal's structure and ground state.", "The crystal lies 55 meV per atom above another structure of this formula, one from the Materials Project in space group Pnnm."]}, "run_times": {"this_property": ["r²SCAN single point (18 atoms, 24 k-points): 22 s on 4 vCPUs (Intel Xeon).", "r²SCAN single point (18 atoms, 90 k-points): 16 s on 16 vCPUs (Intel Xeon).", "r²SCAN single point with band energies, 2 runs (18 atoms, 24 k-points): 13 s (bands at 20 k-points) and 25 s (bands at 64 k-points) on 16 vCPUs (Intel Xeon).", "r²SCAN+SOC single point with band energies (18 atoms, 24 k-points, with a search for the band edges over many further k-points): 44 s on 16 vCPUs (Intel Xeon).", "Together these used 28 vCPU-minutes."]}}